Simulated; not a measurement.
{"formula": "FeRhIr3B3", "space_group": "Pmmm", "property": "plasma frequency and Fermi velocity", "method": {"name": "r²SCAN", "program": "The DFT code and BoltzTraP2 26.3.1", "known_error": "In our tests on 28 metals, its plasma frequencies missed the measured ones by 13% in the median and were mostly too high, most of all in the magnets Fe and FeSn, at 1.7 and 2.6 times the measured."}, "notes": ["BoltzTraP2 interpolated the bands from 2142 irreducible k-points. The sums over the Fermi surface are at 300 K, without spin–orbit coupling. The plasma frequency is Drude's, unscreened. All electrons are taken to have one mean free path λ, which isn't calculated. Correlations that make electrons heavier are left out.", "These are the figures of the magnetic order that is given, and can change much with that order.", "The remaining notes are on the crystal's structure and ground state.", "r²SCAN puts the magnetic metals Cr, Fe and Co too low in energy beside many of their compounds, so one that has been made can seem unstable, most of all where that element is among its competing phases.", "r²SCAN can give a metal moments that are too large, or that the real one lacks, and can choose the wrong order."], "caution": "The crystal's structure or ground state is in some doubt; see the notes after the results.", "structure": {"cell": {"a": 2.781, "b": 2.823, "c": 23.086}, "sites": [["Fe", "1a", 0, 0, 0], ["Fe", "1d", 0.5, 0, 0.5], ["Rh", "2r", 0, 0.5, 0.4199], ["Ir", "2q", 0, 0, 0.3102], ["Ir", "2s", 0.5, 0, 0.1981], ["Ir", "2t", 0.5, 0.5, 0.0841], ["B", "2q", 0, 0, 0.1227], ["B", "2r", 0, 0.5, 0.242], ["B", "2s", 0.5, 0, 0.3792]], "relaxed_in": "r²SCAN", "starting_structure": "a calculated one, made by putting other elements into a structure from the Materials Project or the Crystallography Open Database and relaxing it with the learned potential PET-OMat"}, "values": {"plasma_frequency_eV": 4.41, "rms_fermi_velocity_1e5_m_per_s": 5.01, "resistivity_times_mean_free_path_1e-16_ohm_m2": 13.5, "lowest_plasma_frequency_eV": 0.67, "highest_plasma_frequency_eV": 5.6, "resistivity_times_mean_free_path_along_best_axis_1e-16_ohm_m2": 8.56, "resistivity_times_mean_free_path_along_worst_axis_1e-16_ohm_m2": 547}, "ground_state": {"method": "r²SCAN", "program": "dft", "energy_above_hull_meV_per_atom": 20, "magnetic_order": "antiferromagnetic", "kind_of_order_is_decided_in_this_method": false}, "notes_on_the_results": {"notes": ["The plasma frequency is 5.60 eV along b, 5.15 along a and 0.67 along c, with a root mean square of 4.41. On their own k-mesh, these sums have 0.34 states per eV and atom at the Fermi level.", "The resistivity times λ is 8.56 × 10⁻¹⁶ Ω m² along b, 9.68 along a and 547 along c, with a harmonic mean of 13.5.", "The remaining notes are on the crystal's structure and ground state.", "The magnetic order is undecided, since the lowest states are too close to rank with confidence."]}, "run_times": {"this_property": ["r²SCAN single point with band energies, 26 runs (32 atoms, 270 k-points, spin-polarised): from 2.0 min (bands at 68 k-points) to 4.5 min (bands at 214 k-points) on 16 vCPUs (AMD EPYC), summing to 87 min.", "BoltzTraP2, band interpolation and Boltzmann transport, 5 runs (32 atoms, 56 bands): from 14 s (68 irreducible k-points) to 57 s (2,142 irreducible k-points) on 4 vCPUs, summing to 2.1 min.", "Together these used 23 vCPU-hours."]}}